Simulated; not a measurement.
{"property": "how strain changes a point defect's energies", "host": "rock-salt ZrN", "formula": "ZrN", "defect": "P on a site of Zr", "symbol": "P_Zr", "method": "Plane-wave PAW DFT, in a supercell of 128 sites with 6×6×6 k-points, Methfessel–Paxton smearing of 0.2 eV and the defect's own symmetry, at 0 K and without vibrations, dispersion or spin–orbit coupling. It started on that site and was rattled and relaxed, and no other site was searched. PBEsol relaxed the atoms to 0.005 eV/Å without strain, and to 0.01 at each strain of the series. r²SCAN and RPBE each moved the atoms again, without strain. Each method has its own lattice and elastic constants, and its cutoff's middle is 510 eV in PBEsol, 570 eV in r²SCAN and 510 eV in RPBE. Each relaxed cell was searched for lower electronic states of that symmetry. A strained one starts from the unstrained structure and magnetic order, so another form may come lower under strain. Dipoles come from the stress less the perfect supercell's, averaged over the defect's own symmetry.", "known_error": "On about 4×4×4 k-points the main method (PBEsol, or RPBE in Fe, Co and Ni) missed 63 measured volumes of solutes and vacancies in elemental metals by just over 25% of their mean size on average, with every clear sign right, which narrowly fails a mark that was set beforehand. It was worst in iron and for both vacancies that were checked, whose contractions came out about twice the measured ones. No compound was checked. The series' departures from straight lines depend on the k-mesh, and are unsure.", "definitions": "Strain and stress are positive in tension. The conventional cell's a lies along x and its b in the plane of x and y, and tensors are listed as xx, yy, zz, yz, xz and xy. The elastic dipole is minus the formation energy's slope in the strain, with the atoms' chemical potentials fixed. The relaxation volume is that energy's slope in the pressure, where 1 Å³ is 6.24 meV/GPa. It's the crystal's change of volume at a fixed number of sites. An atom's listed neighbours are only its nearest, and may leave out bonds that are over about a tenth longer. Under biaxial strain the crystal is a film on the named plane with a free face, and under uniaxial stress a bar along the named direction with free sides, both by linear elasticity.", "notes": [], "host_crystal": {"space_group": "Fm-3m", "a_b_c_Å": {"PBEsol": [4.552, 4.552, 4.552], "r²SCAN": [4.586, 4.586, 4.586], "RPBE": [4.619, 4.619, 4.619]}, "volume_per_atom_Å3": {"PBEsol": 11.79, "r²SCAN": 12.06, "RPBE": 12.32}, "bulk_modulus_GPa": {"PBEsol": 269, "r²SCAN": 262, "RPBE": 237}, "elastic_constants_in_PBEsol_GPa": {"C11": 582, "C12": 112, "C44": 124}}, "structure_in_PBEsol": {"point_group_within_0.04_Å": "3m", "in_words": "One P has 3 N at 1.81 Å, and lies 0.42 Å from a site of Zr, which in the perfect crystal has 6 neighbours at a mean 2.28 Å.", "nearest_atoms_Å": ["P 0.00 0.00 0.00", "N -0.21 1.79 0.21", "N 1.79 -0.21 0.21", "N -0.21 -0.21 -1.79"]}, "Bader_charges_and_volumes_in_PBEsol": "P +1.77 e and 9.1 Å³; the perfect host's N -1.87 e and 12.0 Å³; the perfect host's Zr +1.87 e and 11.6 Å³", "elastic_dipole_eV": {"PBEsol": [-2.0, -2.0, -2.0, -1.0, -1.0, 1.0], "r²SCAN": [-0.5, -0.5, -0.5, -1.5, -1.5, 1.5], "RPBE": [-0.3, -0.3, -0.3, -1.3, -1.3, 1.3]}, "relaxation_volume_Å3": {"PBEsol": -1.2, "r²SCAN": -0.3, "RPBE": -0.2}, "slopes_of_the_formation_energy": {"meV_per_%_of_biaxial_strain": {"(0 0 1)": {"PBEsol": 33, "r²SCAN": 8, "RPBE": 5}}, "meV_per_%_of_strain_under_uniaxial_stress": {"[1 0 0]": {"PBEsol": 14, "r²SCAN": 3, "RPBE": 2}}}, "agreement_of_the_methods": "Each of the defect's volumes and slopes has 3 methods. Of the 3 that aren't close to zero, they agree on every sign, and their range is a median 85% of the largest size.", "series_in_PBEsol": {"hydrostatic_pressure": {"volume_change_%": [-1.5, 0.0, 1.5], "pressure_GPa": [4.17, 0.0, -3.89], "defect": {"change_in_formation_energy_meV": [-38, 0, 24], "mean_distance_from_P_to_its_3_nearest_N_Å": [1.813, 1.815, 1.817]}}, "biaxial_strain_on_(0 0 1)": {"strain_%": [-2.0, -1.0, 0.0, 1.0, 2.0], "stress_GPa": [-14.84, -6.95, 0.0, 6.1, 11.43], "volume_change_per_unit_strain": 1.61, "defect": {"change_in_formation_energy_meV": [-136, -50, 0, 17, 6], "mean_distance_from_P_to_its_3_nearest_N_Å": [1.808, 1.812, 1.815, 1.816, 1.816]}}, "uniaxial_stress_along_[1 0 0]": {"strain_%": [-1.0, 0.0, 1.0], "stress_GPa": [-5.77, 0.0, 5.15], "volume_change_per_unit_strain": 0.68, "defect": {"change_in_formation_energy_meV": [-21, 0, 7], "mean_distance_from_P_to_its_3_nearest_N_Å": [1.814, 1.815, 1.815]}}}, "run_times": ["PBEsol relaxation, in the DFT code (128 atoms): 236 s on 32 vCPUs (Intel Xeon).", "PBEsol relaxation and search for lower states of the perfect supercell, in the DFT code (128 atoms): 114 s on 32 vCPUs (Intel Xeon).", "PBEsol relaxation and search for lower states, in the DFT code (128 atoms): 465 s on 32 vCPUs (AMD EPYC).", "PBEsol relaxations and searches for lower states under strain of the perfect supercell, in the DFT code, 3 runs (128 atoms): 236 to 870 s each on 32 vCPUs (AMD EPYC, Intel Xeon).", "PBEsol relaxations and searches for lower states under strain, in the DFT code, 3 runs (128 atoms): 878 to 3,207 s each on 32 vCPUs (AMD EPYC).", "PBEsol relaxations and searches for lower states under strain, in the DFT code, in which at least one calculation stopped for want of memory, 2 runs (128 atoms): 504 to 778 s each on 32 vCPUs (AMD EPYC, Intel Xeon).", "r²SCAN relaxation and search for lower states of the perfect supercell, in the DFT code (128 atoms): 167 s on 32 vCPUs (Intel Xeon).", "r²SCAN relaxation and search for lower states, in the DFT code, in which at least one calculation stopped for want of memory (128 atoms): 712 s on 32 vCPUs (AMD EPYC).", "r²SCAN relaxation and search for lower states, in the DFT code (128 atoms): 1,860 s on 32 vCPUs (Intel Xeon).", "RPBE relaxation and search for lower states of the perfect supercell, in the DFT code (128 atoms): 165 s on 32 vCPUs (Intel Xeon).", "RPBE relaxation and search for lower states, in the DFT code (128 atoms): 737 s on 32 vCPUs (AMD EPYC)."]}